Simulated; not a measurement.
{"film": "amorphous In₂O₃", "defect": "one added H", "method": "Plane-wave PAW DFT in VASP 6.6.1, with the potentials In_d, Ga_d_GW, Zn, O and H, at 450 eV, in a periodic amorphous cell of about 72 metal atoms, made self-consistent at the one k-point (¼, ¼, ¼). Each run begins with a rough one in PBEsol, which in a charged cell gives a BRMIX warning, as it starts from neutral atoms. Every run is a single point at a structure that r²SCAN relaxed in our DFT code, in a cell that a learned potential had quenched. A defect's structure is a minimum from a search about one site. It needn't be the lowest there, nor its charge the stable one. The cell has one defect for about 100 O, and a uniform background cancels any charge. Its O are matched to the perfect film's by the least movement, which also names any vacant site, and a distance from the defect is from the nearest of that site and its H. r²SCAN and LAK are meta-GGAs, and HSE06 is a screened hybrid. A shift is a core electron's binding energy, as XPS sees it, less its element's mean in the perfect cell. An initial-state shift has no hole, and is that of the depth of r²SCAN's 1s level, for the metals too. A shift with the hole comes from the cost in total energy of taking an electron from one atom's O 1s, In 3d, Ga 2p or Zn 2p shell and out of the cell, while the valence electrons relax, without spin, and the atoms and the other core electrons are held. That cost less the 1s level's depth is set against its mean over eight O, or two atoms of that metal, drawn at random from the perfect cell, and the difference is added to the initial-state shift. A defect's cell is aligned with the perfect one on the levels of the half of the atoms that lie furthest from the defect. The atoms described are any hydroxyl's O, the nearest metal to any H on metal and, where electrons are trapped, the nearby metal or pair of metals whose spheres gain most s electrons in r²SCAN. Beside an H, those must also match the metals that hold the electrons in our DFT code. If that leaves no O or no metal, the most changed one is added, which is that within 4 Å whose 1s level the defect moves most, up or down. In, Ga and Zn count as bonded to O within 2.65, 2.35 and 2.5 Å, and to H within 2.45, 2.2 and 2.25, and H to O within 1.3.", "film's_making": "The film is modelled by 7 cubic, periodic and stoichiometric cells of 180 atoms, with no surface and no hydrogen of their own. A learned potential cooled each from a melt, at 30 K/ps from 1,900 to 700 K, at no pressure. Most compositions were cooled more slowly, but those like this one then tend to crystallise. 5 more of this film's cells were dropped for beginning to crystallise. r²SCAN relaxed the cells to zero pressure, though a cube keeps a shear stress of about 1 GPa, and aged them: it put a vacancy (neutral, and +2) or a proton at each O, or a hydride beside each metal atom, relaxed, undid that and relaxed again, and kept any form that was over 0.04 eV lower with no O–O or metal–metal bond. A wider search can still find lower ones. A sputtered or ALD film isn't made so, and its structure may differ.", "known_errors": "An initial-state shift can have the wrong sign beside a defect: in our first 450 or so defects, r²SCAN's hole added 0.4 to 1.0 eV at a hydroxyl, and took 0.3 to 1.0 eV from a metal with trapped electrons, 0.2 ± 0.1 from a hydride's metal and 0.1 ± 0.2 from an O beside a vacancy. Beside a charged defect that was alone, with no free carriers, the shifts would be roughly 0.2 eV higher for each positive charge and lower for each negative one, which can be 100% of them, and that isn't added. The few drawn atoms leave the zero of the shifts with a hole unsure by about 0.04 eV, or 8% of a shift of 0.5 eV. In five defects' cells, a cutoff of 600 eV or four k-points moved r²SCAN's shifts by at most 0.01 eV, or 2% of their mean size. Between gases, such shifts were within about 5% of those of PySCF with all electrons, though each metal had only two or three gases. No larger cell was tried, and no second code has repeated a film.", "lab_check": "Against hydroxyls' measured O 1s shifts in eight crystalline hydroxides and oxyhydroxides, r²SCAN's were 14% (0.16 eV) off on average, mostly too small, which passes our bar of 25%. LAK's and HSE06's were 12% off. In amorphous InGaZnO₄, ZnGa₂O₄ and ZnAl₂O₄, seven separations of O 1s from a metal's line, less the same in that metal's own oxide, were 92% (0.23 eV) off in r²SCAN, which misses that bar, though the sources themselves scatter by 0.1 to 0.3 eV. The shifts of metal–metal bonds in GaSe and InSe had the right sign and were 33% too small, but are too few for a test. No shift at a vacancy or a hydride was checked.", "series": "XPS shifts: added H atoms in amorphous In₂O₃", "cell": {"name": "cell 2, site 161", "atoms_with_no_defect": "In72 O108", "side_Å": 13.55, "film's_density_g/cm³": 6.77}, "charge": "−1", "hydrogen_is": "H on metal", "atoms_within_4_Å_of_the_defect_or_described_below,_by_their_numbers_in_this_cell,_xyz_in_Å": "H 180: 0.00 0.00 0.00; In 67: -0.99 -1.05 1.22; In 43: -0.91 1.80 -0.27; O 83: 0.11 1.60 -2.05; O 161: -2.02 1.01 1.30; O 72: 1.07 -1.69 -1.74; O 159: 2.35 -0.82 1.12; O 73: -2.14 -1.69 -0.43; In 14: -0.96 -1.83 -2.07; O 172: 0.54 2.51 1.59; O 163: -0.15 -0.26 3.04; O 157: 0.40 -2.65 1.51; In 11: 2.15 1.17 -1.90; In 19: 1.80 -2.58 -0.03; O 124: -2.64 1.73 -1.68; In 10: -1.00 1.84 3.02; O 126: 3.40 1.53 0.13; In 53: 1.77 -1.26 3.07; In 21: 2.58 2.08 2.07; O 151: -1.38 -0.59 -3.64; O 81: -2.54 -1.47 2.68", "about_this_form": ["This form came from a search for H on metal, which usually isn't the lowest at this charge: in r²SCAN a hydroxyl beside a metal–metal bond is often lower."], "atoms": [{"line": "O 1s of atom 161", "is": "the most changed O within 4 Å", "neighbours_(and_how_many_O_each_metal_has)": "In at 2.09 Å (5 O), In at 2.12 Å (6 O), In at 2.17 Å (6 O), In at 2.30 Å (5 O)", "from_the_defect_Å": 2.61, "in_the_perfect_film": "In at 2.06 Å (4 O), In at 2.16 Å (6 O), In at 2.19 Å (6 O), In at 2.22 Å (5 O)", "moved_from_there_Å": 0.22, "initial-state_shift_in_r²SCAN_eV": 0.08, "of_which_the_change_from_the_perfect_film_eV": -0.36, "shift_with_the_hole_eV": {"r²SCAN": 0.09, "LAK": 0.08, "HSE06": 0.09}}, {"line": "In 3d of atom 67", "is": "the nearest metal to an H on metal", "neighbours": "O at 2.11, 2.13, 2.16, 2.17 and 2.30 Å; H at 1.89 Å; nearest metal In at 3.16 Å", "from_the_defect_Å": 1.89, "in_the_perfect_film": "O at 2.05, 2.09, 2.11, 2.14 and 2.22 Å; nearest metal In at 3.14 Å", "moved_from_there_Å": 0.14, "initial-state_shift_in_r²SCAN_eV": -0.17, "of_which_the_change_from_the_perfect_film_eV": -0.27, "shift_with_the_hole_eV": {"r²SCAN": -0.3, "LAK": -0.31, "HSE06": -0.32}}], "other_atoms_within_4_Å": {"columns": "the atom (and its neighbours), its distance from the defect in Å, its initial-state shift in r²SCAN, and the change in that from the perfect film, in eV", "rows": ["In 43 (5 O and 1 H, was 4 O) 2.04 0.22 -0.14", "O 83 (In3) 2.60 -0.32 -0.26", "O 72 (In3) 2.65 0.33 0.28", "O 159 (In3) 2.73 -0.46 -0.01", "O 73 (In3) 2.76 0.04 -0.04", "In 14 (4 O, was 5 O) 2.92 -0.05 0.21", "O 172 (In4, was In3) 3.02 0.28 0.17", "O 163 (In4) 3.05 0.05 -0.09", "O 157 (In4) 3.07 -0.02 -0.09", "In 11 (5 O) 3.10 0.74 0.33", "In 19 (5 O) 3.14 0.20 0.14", "O 124 (In4) 3.58 0.16 -0.29", "In 10 (6 O) 3.68 -0.16 0.01", "O 126 (In4) 3.73 0.27 0.06", "In 53 (6 O) 3.76 -0.16 0.01", "In 21 (5 O) 3.90 0.55 0.10", "O 151 (In3) 3.94 0.18 0.04", "O 81 (In4) 3.97 0.18 -0.02"]}, "initial-state_shifts_in_r²SCAN_of_the_cell's_108_O": {"mean_change_from_the_perfect_film_of_the_12_within_4_Å_eV": -0.05, "greatest_eV": {"here": 0.87, "at_the_same_sites_in_the_perfect_film": 0.89}, "number_over_+0.8_eV": {"here": 1, "at_the_same_sites_in_the_perfect_film": 2}}, "rough_addition_to_the_shifts_beside_the_defect_if_it_were_alone,_with_no_background_or_free_carriers,_as_a_point_charge_in_the_film's_calculated_static_permittivity_eV": -0.16, "mean_seconds_for_one_hole_on_16_vCPUs,_with_the_last_two_starting_from_r²SCAN's_orbitals": {"the start in PBEsol": 250, "r²SCAN": 346, "LAK": 514, "HSE06": 2572}, "run_times": ["r²SCAN ground state, with core levels and field gradients, in VASP, 2 runs (180 to 181 atoms): 522 to 587 s each on 16 vCPUs (AMD EPYC, Intel Xeon).", "single points with a core hole in r²SCAN, then LAK, then HSE06, in VASP, 2 runs (181 atoms): 3,545 to 3,820 s each on 16 vCPUs (AMD EPYC).", "LAK ground state, with core levels and field gradients, in VASP (181 atoms): 660 s on 16 vCPUs (Intel Xeon).", "HSE06 ground state, with core levels and field gradients, in VASP (181 atoms): 3,583 s on 16 vCPUs (AMD EPYC)."]}